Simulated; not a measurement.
{"formula": "Nb4SiTe4", "space_group": "Pbam", "property": "band gap", "method": {"name": "HSE06, without phonons or spin–orbit coupling, but for the values that name the coupling", "program": "dft", "known_error": "In our tests HSE06 closed several narrow gaps, of up to 0.3 eV, and an optical one of 0.75 eV. A zero can also be false where the real crystal has a lower symmetry."}, "notes": ["The calculation keeps the crystal's symmetry, so it could miss a gap that needs orbitals or charges to order, or atoms to pair.", "The change that spin–orbit coupling makes to the gap is from HSE06 made self-consistent with it.", "A gap that the coupling opens usually lies between inverted bands."], "caution": "The crystal's structure or ground state is in some doubt; see the notes after the results.", "values": {"band_gap_eV": 0.0, "band_gap_with_spin_orbit_eV": 0.09}, "structure": {"cell": {"a": 10.635, "b": 18.392, "c": 4.834}, "sites": [["Nb", "4g", 0.0623, 0.1202, 0], ["Nb", "4g", 0.2091, 0.965, 0], ["Nb", "4h", 0.1038, 0.89, 0.5], ["Nb", "4h", 0.1913, 0.0605, 0.5], ["Si", "4e", 0, 0, 0.25], ["Te", "4g", 0.1764, 0.8124, 0], ["Te", "4g", 0.1711, 0.6033, 0], ["Te", "4h", 0.1034, 0.2065, 0.5], ["Te", "4h", 0.1432, 0.4385, 0.5]], "relaxed_in": "r²SCAN+rVV10", "starting_structure": "a calculated one from the Materials Project"}, "ground_state": {"method": "r²SCAN+rVV10", "program": "dft", "energy_above_hull_meV_per_atom": 0, "band_gap_eV": 0.0, "band_gap_with_spin_orbit_eV": 0.0, "magnetic_order": "none"}, "notes_on_the_results": {"notes": ["The valence and conduction bands overlap, by at least 0.04 eV.", "The remaining notes are on the crystal's structure and ground state.", "The ground state's bands, in r²SCAN+rVV10, touch or overlap only slightly, and that functional can close a real gap."]}, "run_times": {"this_property": ["HSE06 single point with band energies, 2 runs (36 atoms, bands at 6 k-points): 87 s (8 k-points) and 91 s (10 k-points) on 32 vCPUs (AMD EPYC).", "HSE06 single point, 2 runs (36 atoms): 4.4 min (8 k-points) and 6.2 min (10 k-points) on 32 vCPUs (AMD EPYC).", "HSE06+SOC single point with band energies, 8 runs (36 atoms, 10 k-points): from 61 min (bands at 2 k-points) to 3.7 h (bands at 15 k-points) on 8 vCPUs (Intel Xeon), summing to 20 h.", "Together these used 169 vCPU-hours."]}}